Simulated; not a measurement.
{"formula": "K2PaBr6", "space_group": "P2_1/c", "property": "refractive index and optical absorption", "method": {"name": "r²SCAN+rVV10 by independent particles, moved to HSE06's gap, without excitons, local fields, phonons or spin–orbit coupling", "program": "dft", "known_error": "We have no test on magnets, and in our tests on 54 other crystals with direct gaps over 1.2 eV, it missed the refractive index measured below the gap by 3% on average."}, "notes": ["Spin–orbit coupling, which is left out, splits a partly filled f shell, and may change the gap and this spectrum markedly.", "The onsets share the error of HSE06's gap. We have no test on such magnets, and in our tests on four magnetic dioxides of actinides HSE06 missed the measured gap by 0.3 eV on average.", "Coordinates of k are in the reciprocal axes of the conventional cell.", "The remaining notes are on the crystal's structure and ground state.", "Few compounds of Pa have been made, so a missing competing phase is likelier than usual.", "A partly filled 5f shell has several states in r²SCAN, and a calculation can end in one that is up to 0.1 eV per atom above the lowest, with another gap and another ranking of the magnetic orders.", "r²SCAN puts the filled 5f levels of protactinium too high and the empty ones too low, so the real gap may be much wider than r²SCAN's, as it was by 1.5 to 2 eV in our tests of three dioxides.", "With spin–orbit coupling a gap in r²SCAN+rVV10 is usually too narrow, so it needn't be nearer the real one than the gap without.", "r²SCAN+rVV10 can choose the wrong magnetic order, or give one to a crystal that really has none."], "caution": "Some of these results are doubtful; see the notes after them.", "structure": {"cell": {"a": 7.365, "b": 8.133, "c": 12.635, "beta": 123.91}, "sites": [["K", "4e", 0.2806, 0.09, 0.7488], ["Pa", "2a", 0, 0, 0], ["Br", "4e", 0.1568, 0.0224, 0.258], ["Br", "4e", 0.2267, 0.7028, 0.0479], ["Br", "4e", 0.3646, 0.1814, 0.05]], "relaxed_in": "r²SCAN+rVV10", "starting_structure": "a calculated one from the Alexandria database"}, "values": {"refractive_index_at_long_wavelengths": 1.73, "electronic_permittivity": 2.98, "refractive_index_at_589_nm": 1.75, "refractive_index_at_589_nm_by_polarisation": {"at 3° from a": 1.75, "along b": 1.75, "nearly perpendicular to the ab plane": 1.76}, "birefringence_at_long_wavelengths": 0.01, "birefringence_at_589_nm": 0.011, "abbe_number": 39, "onset_of_direct_absorption_at_1_per_μm_eV": 4.57, "onset_above_band_gap_eV": 1.22, "onset_of_direct_absorption_at_10_per_μm_eV": 5.96, "direct_absorption_at_589_nm_per_μm": 0, "efficiency_of_an_ideal_solar_cell_0.5_μm_thick_by_direct_absorption_percent": 0.1}, "ground_state": {"method": "r²SCAN+rVV10", "program": "dft", "energy_above_hull_meV_per_atom": 0, "magnetic_order": "ferromagnetic", "kind_of_order_is_decided_in_this_method": false}, "notes_on_the_results": {"notes": ["Every transition is moved up by 2.10 eV, which makes the least direct gap 3.36 eV, as in HSE06. That is also its band gap, to within 0.02 eV.", "The transition across r²SCAN+rVV10's least direct gap, at the zone-boundary point k = (0, 0.5, 0.5), is forbidden or nearly so: its Kane energy 2|p|²/m is under 0.01 eV. The first transition at that point whose mean Kane energy is 1 eV or more lies 2.96 eV higher.", "Direct absorption that is under 1 per μm, but can still matter in a thick piece, begins at the least direct gap of 3.36 eV.", "The polarisations' onsets lie close together: their spread, from where one reaches 1 per μm to where all do, is 0.07 eV.", "Up to 10 eV, the mean ε₂, smoothed by 0.1 eV, has peaks of 0.35 at 4.8 eV, 2.0 at 6.5 eV and 4.9 at 8.0 eV.", "The shift exceeds the gap that it corrects, so the strength of the absorption near the edge is uncertain. Where that absorption is strong, the index is uncertain too, even at long wavelengths. In a magnet one shift for all transitions is crude, and those within an ion's own shell, which colour many such crystals, are missing. With Pa, spin–orbit coupling could lower the edge by anything from almost nothing to about 1.2 eV, and no value from this spectrum is corrected for that. If p, d or f levels of Pa form a band edge, spin–orbit coupling mixes them, which can brighten a weak or forbidden transition, though not one that parity forbids. r²SCAN+rVV10 misplaces the f levels of Pa, so the transitions from or to them are unreliable.", "The remaining notes are on the crystal's structure and ground state.", "The ground state's moments on protactinium are the spins alone, without the orbital moments that spin–orbit coupling brings. The real moments on protactinium, and their order, may be quite different, or they may vanish.", "The magnetic order is undecided, since the lowest states are too close to rank with confidence. The spins lie 7.4 Å or more apart and hardly couple, so they would be paramagnetic at all but the lowest temperatures."]}, "run_times": {"this_property": ["HSE06 single point with band energies (18 atoms, 12 k-points, bands at 7 k-points, spin-polarised): 9.5 min on 16 vCPUs (Intel Xeon).", "HSE06 single point with band energies (18 atoms, 12 k-points, bands at 7 k-points, spin-polarised): 4.7 min on 32 vCPUs (Intel Xeon).", "PBEsol+U single point, 2 runs (18 atoms, 4 k-points, spin-polarised): 10 to 29 s each on 4 vCPUs.", "PBEsol+U search for the lowest filling of the orbitals (18 atoms, 4 k-points, spin-polarised, light settings): 20 s on 4 vCPUs (Intel Xeon).", "r²SCAN+rVV10 single point with independent-particle optics, 2 runs (18 atoms, 72 k-points, spin-polarised): 1.8 min (1 k-point for the optics, 55 empty bands) and 12 min (131 empty bands, k·p interpolation between the k-points) on 16 vCPUs.", "Together these used 8.9 vCPU-hours."]}}